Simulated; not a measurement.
{"what": "Modifying a surface, as before an etch: OH replaced by Cl, on hydroxylated monoclinic HfO₂(001), with 7.6 bridging OH per nm²", "coverage": "2 exchanges in the cell, which is 1.9 per nm², or 1/2 for each (1×1) cell of the unreconstructed face", "series": "The coverage changes, through 1, 2, 4, 6 and 8 in the cell.", "method": "Plane-wave PAW DFT in our DFT code, with a smooth cutoff centred on 570 eV, a Γ-centred 2×2 mesh, a dipole correction, and Gaussian smearing of 0.02 eV, extrapolated to zero. Slabs and gases were relaxed in r²SCAN+rVV10. RPBE, rev-vdW-DF2 and HSE06 are single points on the r²SCAN+rVV10 structures and lattice, and of those only rev-vdW-DF2 has dispersion. The cell keeps the untreated lattice, so a modified layer can be strained. Energies have no zero-point, thermal or spin–orbit terms, and none is a barrier. Each slab's energy had a search for lower electronic states, spin-polarised ones included (a lighter one in HSE06). Each gas is the lowest of a few shapes, in each functional's own lowest spin, which needn't be the measured ground state.", "starting_surface": "Hf₃₂H₁₆O₇₂, over 105.5 Å². The slab was cut from the bulk crystal, with 4 trilayers, of which the lowest is held. Water was split on it, at places that were sought with the learned potential PET-MAD and ranked in r²SCAN+rVV10. Its back has the same ending, which is held too.", "search": "Basin hopping with short anneals, on the learned potentials PET-MAD-XS and PET-MAD-S (1.6), which have no spin, tried 7,092 structures, with the added atoms on the surface, in its bonds and beneath it. The lowest structures on like materials and with other added elements were also tried here, first on a learned potential. The surface's own atoms could move, but none was added or lost beyond the exchange, which fixes only the net composition. A structure didn't count if a molecule had come off (but for a hydride that hydrogen bonds hold), if two like added atoms had bonded, if one lay among the held atoms, or if it stood over 6 Å above the starting top. DFT calculated 16 of them and relaxed 15, with PET-MAD-S choosing the optimiser's steps. The lowest in this cell needn't be the real surface's form, nor one that it can reach.", "known_errors": "This surface's values haven't been checked against measurements. On elemental metals, r²SCAN+rVV10 overbound 14 measured adatoms by a mean 12% of their bonds (0.41 eV), and RPBE erred by 5%. Against nine measured enthalpies of reactions among main-group gases, the bare electronic energies were off by a mean 2% (0.16 eV) in r²SCAN+rVV10, 8% in RPBE, 5% in rev-vdW-DF2 and 2% in HSE06. Against four of tungsten's fluorides, which also lack spin–orbit coupling, r²SCAN+rVV10 overbound by a mean 7% (0.9 eV). Removal energies haven't been checked against measurements, and aren't etch rates. They can jump by several eV between coverages, with how well the hole heals. Of about 1,600 whose remaining atoms another calculation also reached, a fifth were over 10% lower with the rest in its lowest known form. RPBE's removal energies can be far below the others'. In one test each on Si, TiN and HfO₂, relaxing the slabs in RPBE at its own volume raised them by 1, 5 and 19% (up to 0.65 eV), which closed under a fifth of that difference. A second search, twice as hard and from another seed, ended over 0.05 eV a cell above or below the first in 3 of 78 plain overlayers, and in 33 of 76 rebuilt layers. Those 33 differed by a median 3% of the mean reaction energy (0.04 eV), and four by over 10%. On the same structures and one k-point, VASP differed from our DFT code by a mean 0.7% in both 173 reaction energies (0.01 eV) and 100 removal energies (0.03 eV).", "lowest_structure_in_r²SCAN+rVV10": "The added atoms lie on the surface, and break none of its back bonds.", "reaction_energies_eV (negative is downhill)": [{"reaction": "OH(surface) + HCl(g) → Cl(surface) + H₂O(g)", "mean_from_the_starting_surface": {"r²SCAN+rVV10": 0.01, "RPBE": -0.18, "rev-vdW-DF2": -0.02, "HSE06": -0.09}, "methods_on_its_sign": "too near zero to tell", "mean_from_1_to_2_in_the_cell": {"r²SCAN+rVV10": -0.07, "RPBE": -0.48, "rev-vdW-DF2": -0.12, "HSE06": -0.26}}, {"reaction": "OH(surface) + 1/2 Cl₂(g) → Cl(surface) + 1/2 O₂(g) + 1/2 H₂(g)", "mean_from_the_starting_surface": {"r²SCAN+rVV10": 1.53, "RPBE": 1.28, "rev-vdW-DF2": 1.54, "HSE06": 1.55}, "methods_on_its_sign": "they agree"}], "the_modified_layer": {"about": "All in r²SCAN+rVV10, as means over each group. For the surface's own atoms, two numbers are the values before and after the modification. Bonds are judged by distance. A back bond joins two of the starting surface's atoms, other than H and terminal groups, and counts as broken once it's 25% longer or another atom has gone into it. ICOHP (more negative for a stronger covalent bond, and not a bond energy) and the bond order ICOBI come from our DFT code's own, still provisional projection, and compare only between bonds of the same elements. Bader's charges are left out where their basins are in doubt. Löwdin's depend on the projection, and show only trends.", "added_atoms": [{"atoms": "2 Cl, bonded to 1 Hf", "height_over_those_Å": 2.24, "Bader_charge_e": -0.71, "Löwdin_charge_e": -0.41, "Cl–Hf": {"length_Å": 2.504, "ICOHP_eV": -4.19, "ICOBI": 0.66}}], "lowest_and_highest_added_atom_over_the_starting_top_Å": [0.59, 0.59], "mean_distance_to_the_nearest_like_added_atom_Å": {"Cl": 5.08}, "the_surface's_atoms": [{"atoms": "2 Hf, bonded to 1 Cl of the added atoms", "rise_Å": 0.04, "Bader_charge_e": [2.69, 2.67], "change_of_Löwdin_charge_e": -0.04, "back_bonds_an_atom": {"before": 6.0, "kept": 5.0, "lost_in_the_exchange": 1.0}, "kept_back_bonds": {"to": "O", "length_Å": [2.086, 2.098], "ICOHP_eV": [-5.16, -5.03], "ICOBI": [0.639, 0.624]}}], "broken_back_bonds_in_the_cell": 0}, "levels_eV": {"about": "The edges are the highest filled and lowest empty levels on the mesh, from the vacuum over the top face. The whole slab's are often states of its untreated back. They are a thin slab's, which may be surface states, and aren't the bulk's ionisation energy or electron affinity.", "edges": {"r²SCAN+rVV10": {"before": {"whole_slab": [-7.09, -2.26]}, "after": {"whole_slab": [-7.06, -2.51]}}, "HSE06": {"before": {"whole_slab": [-7.82, -1.85]}, "after": {"whole_slab": [-7.72, -2.1]}}}, "rise_of_the_vacuum_level_over_the_held_atoms'_potential": {"r²SCAN+rVV10": 0.24, "RPBE": 0.27, "rev-vdW-DF2": 0.22, "HSE06": 0.24}}, "other_structures": {"others_that_r²SCAN+rVV10_relaxed_to_within_0.01_to_0.2_eV_a_cell": 5, "some_with_other_sites_or_bonds (which needn't be the next lowest)": [{"r²SCAN+rVV10_energy_above_this_one_eV_a_cell": 0.16, "added_atoms": "2 Cl bonded to 2 Hf. Broken bonds of the surface's own: 0."}, {"r²SCAN+rVV10_energy_above_this_one_eV_a_cell": 0.4, "added_atoms": "1 Cl bonded to 1 Hf; 1 Cl bonded to 2 Hf. Broken bonds of the surface's own: 1."}]}, "structure": {"about": "Relaxed in r²SCAN+rVV10, in Cartesian Å, and without its 78 deepest atoms.", "cell": [[10.179, 0.0, 0.0], [0.0, 10.368, 0.0], [0.0, 0.0, 31.0]], "added": ["Cl 3.51 4.34 14.06", "Cl 8.59 4.34 14.06"], "others": ["H 7.66 6.76 13.69", "H 2.57 6.76 13.69", "H 1.99 9.85 13.51", "H 7.07 9.85 13.51", "H 8.12 2.29 13.50", "H 3.03 2.29 13.50", "O 2.68 9.35 13.06", "O 7.77 9.35 13.06", "O 2.68 1.72 12.80", "O 7.77 1.72 12.80", "O 2.57 6.71 12.73", "O 7.66 6.71 12.73", "O 0.32 9.49 12.22", "O 5.41 9.50 12.22", "O 0.63 4.39 12.06", "O 5.72 4.39 12.06", "Hf 9.06 5.36 11.83", "Hf 3.97 5.36 11.83", "Hf 8.92 0.17 11.79", "Hf 3.83 0.17 11.79", "Hf 1.59 8.13 11.53", "Hf 6.67 8.13 11.52", "Hf 1.55 2.84 11.38", "Hf 6.64 2.84 11.38", "O 5.07 6.91 11.20", "O 10.16 6.91 11.20", "O 5.04 1.69 11.14", "O 10.13 1.69 11.14", "O 3.24 3.90 10.56", "O 8.32 3.90 10.56", "O 3.19 9.09 10.47", "O 8.28 9.09 10.47", "O 2.77 6.41 10.22", "O 7.86 6.41 10.22", "O 2.71 1.22 10.19", "O 7.80 1.22 10.19", "O 0.87 8.68 9.58", "O 5.96 8.68 9.58"]}, "run_times": ["r²SCAN+rVV10 relaxation of the starting surface in our DFT code, with other functionals' single points (120 atoms): 681 s on 16 vCPUs (AMD EPYC).", "r²SCAN+rVV10 relaxations of a gas in our DFT code, with other functionals' single points, 5 runs (2 to 3 atoms): 29 to 800 s each on 8 vCPUs (AMD EPYC).", "relaxations with the treatment undone, on the learned potential PET-MAD-S (1.6): 225 s on 16 vCPUs (AMD EPYC).", "HSE06 single points in our DFT code, from r²SCAN+rVV10's states, 2 runs (118 to 120 atoms): 51 to 62 s each on one H200.", "basin hopping on the learned potentials PET-MAD-XS and PET-MAD-S (1.6), 2 runs (118 atoms): 1,180 to 2,007 s each on 16 vCPUs (AMD EPYC, Intel Xeon).", "r²SCAN+rVV10 relaxations of a coverage's candidates in our DFT code, with other functionals' single points (118 atoms): 5,769 s on 16 vCPUs (Intel Xeon).", "relaxations with a learned potential, and not DFT, 2 runs (118 atoms): 2 s each on one shared H100.", "a look for atoms to remove, on the learned potential PET-MAD-S (1.6): 1 s on 16 vCPUs (AMD EPYC)."]}